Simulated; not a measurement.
{"material": "amorphous SiO₂/largely crystalline HfO₂ with an oxide layer of Sm", "family": "dipole layers between amorphous silica and largely crystalline hafnia", "design": {"dopant": "Sm", "codopant": null, "share": 50}, "added_cations_1e14_per_cm2": {"Sm": 7.26}, "method": "Learned potentials made this structure. NEP89 quenched the two films, and PET-MAD relaxed them, and then, with every mass set to 25 u, melted the middle of the stack at 5000 K, held it at 3200 K for 4.5 ps, cooled it to 1400 K in 9 ps and then to 100 K, and relaxed it. r²SCAN in our DFT code at 500 eV (PAW, Γ point, dipole correction) then relaxed it for up to 12 steps, towards 0.12 eV/Å. Atoms tagged 0 stayed where the potentials put them, and those tagged 2 moved as one body. The undoped stacks' and crystalline oxides' values were calculated beforehand in our DFT code, with the same PAW files. A threshold shift is the vacuum step of a blank, which is the same stack with a layer of HfO₂, less this stack's. The learned potential is poor for open 4f shells, so it melted Y in place of Sm, and only the DFT relaxation tells the two apart. There Sm is trivalent, with its 4f electrons held in the core, so their levels are left out of the gap.", "check_against_measurements": "This method missed its check: for six elements, differences between mean shifts were 0.32 V off, where 0.25 was allowed and predicting no change gives 0.44. That supports a large change's direction, and not its size. The other quantities are unchecked. No measured shift was compared for Sm.", "limits": "There is no silicon channel, gate metal or fixed charge, and the layer was put at the interface by hand. The potentials have no explicit long-range electrostatics. PET-MAD's energies favour large dipoles more than r²SCAN's do, so it probably exaggerates differences between layers. The slab's free faces can set its gap. The melt's height is fixed by an assumed volume for each oxide, which the added thickness mostly repeats.", "note": "This is one small glass. Its step scatters from glass to glass by 0.6 to 1.2 V, depending on the layer, so only the mean of many is a prediction. A state's shares are as our DFT code divides it among the atoms, and another division would give other shares.", "caution": "Some of these results are doubtful; see the notes after them.", "zero_of_the_shifts": "The blank only adds HfO₂ to HfO₂, which should shift nothing, yet its vacuum step lies 0.26 ± 0.05 V from that of the stack with no layer, for an unknown cause. So the zero of these shifts is unsure by about that much, and those from the blank were mostly more negative than the measured ones.", "threshold_shift_of_all_cells_V": {"mean": -0.612, "standard_error": 0.08, "cells": 127, "mean_from_the_stack_with_no_layer": -0.344}, "r2SCAN": {"vacuum_step_hafnia_less_silica_eV": -0.905, "slab_gap_eV": 3.981, "highest_filled_state_shares": {"O": 0.93, "Si": 0.0, "Hf": 0.04, "Sm": 0.03}, "lowest_empty_state_shares": {"O": 0.54, "Si": 0.27, "Hf": 0.06, "Sm": 0.13}, "threshold_shift_V": -0.688, "largest_force_left_eV_per_angstrom": 0.518, "dopants": {"Sm": {"effective_coordination_number": 4.83, "oxygen_bond_angstrom": 2.289, "share_of_its_oxygens_on_Si": 0.46, "share_of_its_oxygens_on_Hf": 0.46}}, "Si_O_Si_bridges": 42, "oxygens_on_one_Si": 11, "O_O_bonds": 0}, "structure_from_the_learned_potentials": {"cell_angstrom": [10.5, 10.5, 29.0], "elements": "O O O Si O O Si O O Si Si Si O O Si Si O Si O Si O Si Si Si O O Si O Si O O O Si Si O O Si O O Si O O Si O O O O O O O O O O Si O Si Si O O Si O O O O O O O O Si O O O O O O O Hf Hf Hf Hf Hf Hf O Hf O Hf O O O O Hf O Hf O O O Hf O O Hf O O O O O O Hf Hf O O O O Hf Hf O O O O O O O O O O Hf O O O O O Hf Hf Hf Hf O Hf O Hf O O O O O Hf Sm O O Sm Sm O O Sm Sm O Sm O O O O Sm O O Sm O", "tags": "10010000100000111011110111110010001010000100001011110011000110000111010121122221211111121222112222112211111121212121211121222121221122221212122111111111111111111111", "positions_angstrom": [[10.445, 8.705, 14.294], [1.394, 6.51, 7.29], [8.62, 4.161, 5.032], [0.569, 6.453, 10.854], [8.257, 10.079, 8.572], [5.277, 7.773, 5.504], [3.845, 8.242, 6.072], [9.301, 0.424, 6.47], [5.137, 8.367, 9.988], [4.896, 7.31, 8.783], [1.675, 0.043, 8.658], [8.517, 4.153, 8.16], [9.757, 8.275, 7.204], [2.667, 0.768, 7.621], [7.989, 10.211, 10.127], [3.252, 1.959, 13.736], [7.604, 0.313, 14.361], [6.628, 7.547, 6.358], [4.329, 6.008, 9.502], [2.593, 10.388, 11.748], [4.222, 2.246, 9.946], [5.488, 9.296, 11.246], [4.367, 3.67, 6.075], [3.042, 7.35, 15.381], [6.478, 10.429, 10.543], [0.089, 4.98, 11.203], [7.195, 3.398, 10.431], [0.043, 7.353, 12.159], [2.022, 5.938, 5.907], [6.277, 7.185, 7.925], [8.15, 2.716, 11.512], [3.202, 4.806, 5.94], [3.911, 0.792, 6.61], [8.727, 9.536, 7.122], [6.638, 2.423, 9.242], [3.847, 7.892, 7.676], [1.025, 8.053, 13.264], [3.892, 2.138, 5.652], [4.679, 3.568, 7.664], [0.535, 7.675, 8.01], [0.061, 2.708, 6.201], [5.849, 3.999, 11.118], [7.195, 4.681, 5.703], [7.486, 8.92, 6.29], [1.434, 8.998, 8.254], [0.747, 5.16, 5.19], [2.427, 8.643, 16.09], [3.81, 9.864, 5.829], [0.019, 7.087, 9.445], [8.974, 9.851, 11.257], [2.901, 5.959, 16.266], [4.2, 10.065, 11.819], [7.202, 4.192, 7.24], [10.064, 4.243, 5.852], [4.385, 2.602, 12.716], [3.588, 5.903, 10.982], [5.148, 2.332, 8.593], [7.341, 6.294, 5.641], [0.371, 0.977, 8.457], [4.391, 3.246, 11.246], [2.134, 0.055, 10.207], [2.702, 7.331, 5.318], [9.688, 4.899, 7.303], [8.979, 2.593, 8.277], [5.714, 4.137, 5.225], [2.178, 6.694, 10.844], [3.212, 4.331, 11.127], [8.055, 4.591, 9.65], [9.943, 1.676, 7.325], [4.505, 6.397, 12.181], [5.21, 1.019, 7.606], [1.891, 9.148, 12.487], [9.959, 0.928, 23.968], [2.845, 4.522, 20.267], [8.601, 4.357, 17.994], [1.21, 3.321, 21.952], [2.962, 4.738, 22.433], [1.209, 2.075, 23.54], [8.215, 7.32, 23.543], [3.118, 5.772, 18.46], [6.461, 4.739, 22.432], [8.124, 3.293, 19.688], [3.049, 9.678, 20.21], [8.196, 8.218, 19.868], [2.381, 3.054, 14.539], [9.956, 0.456, 18.644], [8.268, 9.734, 18.574], [8.221, 8.569, 21.96], [5.986, 9.583, 16.939], [1.211, 5.848, 22.152], [9.962, 9.984, 22.446], [1.213, 8.57, 21.96], [10.026, 5.771, 18.477], [9.916, 7.191, 19.962], [9.965, 8.616, 23.922], [2.961, 8.618, 23.916], [8.211, 2.073, 23.538], [2.959, 3.371, 23.908], [4.043, 0.898, 14.652], [6.542, 0.413, 18.445], [9.96, 3.369, 23.913], [4.71, 0.6, 22.149], [6.195, 9.736, 20.114], [7.242, 8.062, 14.967], [6.55, 7.166, 20.165], [3.043, 7.123, 20.056], [4.858, 8.087, 19.956], [1.192, 3.179, 19.796], [4.712, 5.852, 22.145], [2.94, 1.994, 20.132], [6.458, 3.37, 23.904], [4.615, 1.191, 18.242], [2.959, 9.986, 22.442], [2.815, 0.583, 18.76], [2.966, 6.176, 23.961], [4.384, 4.253, 18.251], [8.213, 0.596, 22.154], [10.024, 4.55, 20.219], [1.212, 1.724, 18.276], [10.071, 9.732, 20.349], [2.96, 0.93, 23.964], [8.179, 7.129, 17.856], [1.208, 0.598, 22.155], [4.708, 3.326, 21.949], [6.46, 9.987, 22.441], [9.798, 2.051, 19.899], [6.462, 6.176, 23.96], [4.724, 7.225, 18.071], [8.216, 3.321, 21.952], [8.213, 5.849, 22.149], [6.426, 7.477, 16.842], [4.778, 3.131, 19.791], [4.709, 2.076, 23.534], [4.714, 7.322, 23.539], [9.961, 6.174, 23.965], [9.962, 4.736, 22.437], [6.535, 1.981, 19.773], [1.212, 7.321, 23.544], [1.258, 4.457, 18.111], [6.463, 8.618, 23.913], [1.182, 9.664, 18.397], [4.712, 8.574, 21.957], [6.458, 0.929, 23.962], [1.274, 8.286, 19.885], [1.343, 4.387, 15.823], [9.697, 3.424, 14.927], [6.453, 4.374, 20.327], [5.516, 9.902, 14.793], [0.389, 8.461, 16.52], [10.267, 6.03, 16.324], [8.113, 1.634, 17.739], [9.366, 4.049, 12.652], [8.44, 9.092, 13.376], [1.996, 7.013, 14.093], [6.031, 6.499, 13.689], [6.32, 5.758, 15.874], [4.57, 7.733, 14.964], [10.046, 0.016, 16.586], [1.233, 7.031, 18.262], [8.385, 5.11, 15.777], [2.265, 1.197, 12.628], [6.302, 8.661, 12.508], [8.85, 1.452, 15.686], [8.014, 5.411, 13.574]]}, "structure_after_r2SCAN": {"cell_angstrom": [10.5, 10.5, 29.0], "elements": "O O O Si O O Si O O Si Si Si O O Si Si O Si O Si O Si Si Si O O Si O Si O O O Si Si O O Si O O Si O O Si O O O O O O O O O O Si O Si Si O O Si O O O O O O O O Si O O O O O O O Hf Hf Hf Hf Hf Hf O Hf O Hf O O O O Hf O Hf O O O Hf O O Hf O O O O O O Hf Hf O O O O Hf Hf O O O O O O O O O O Hf O O O O O Hf Hf Hf Hf O Hf O Hf O O O O O Hf Sm O O Sm Sm O O Sm Sm O Sm O O O O Sm O O Sm O", "tags": "10010000100000111011110111110010001010000100001011110011000110000111010121122221211111121222112222112211111121212121211121222121221122221212122111111111111111111111", "positions_angstrom": [[10.389, 8.538, 13.905], [1.394, 6.51, 7.29], [8.62, 4.161, 5.032], [0.648, 6.186, 10.52], [8.257, 10.079, 8.572], [5.277, 7.773, 5.504], [3.845, 8.242, 6.072], [9.301, 0.424, 6.47], [5.011, 8.389, 9.971], [4.896, 7.31, 8.783], [1.675, 0.043, 8.658], [8.517, 4.153, 8.16], [9.757, 8.275, 7.204], [2.667, 0.768, 7.621], [7.933, 10.27, 10.109], [2.95, 1.967, 13.597], [7.178, 0.467, 14.351], [6.628, 7.547, 6.358], [4.479, 5.911, 9.418], [2.496, 10.245, 11.686], [4.2, 2.206, 9.902], [5.409, 9.276, 11.238], [4.367, 3.67, 6.075], [3.03, 7.43, 15.119], [6.402, 10.408, 10.525], [0.29, 4.65, 10.517], [7.185, 3.363, 10.455], [0.154, 6.724, 12.031], [2.022, 5.938, 5.907], [6.277, 7.185, 7.925], [8.191, 2.668, 11.48], [3.202, 4.806, 5.94], [3.911, 0.792, 6.61], [8.727, 9.536, 7.122], [6.627, 2.406, 9.258], [3.847, 7.892, 7.676], [0.972, 7.803, 12.964], [3.892, 2.138, 5.652], [4.679, 3.568, 7.664], [0.535, 7.675, 8.01], [0.061, 2.708, 6.201], [5.833, 3.893, 11.213], [7.195, 4.681, 5.703], [7.486, 8.92, 6.29], [1.434, 8.998, 8.254], [0.747, 5.16, 5.19], [2.466, 8.859, 15.61], [3.81, 9.864, 5.829], [-0.085, 7.094, 9.378], [8.938, 9.931, 11.228], [2.826, 6.139, 16.081], [4.118, 9.987, 11.923], [7.202, 4.192, 7.24], [10.064, 4.243, 5.852], [4.222, 2.364, 12.603], [3.588, 5.846, 10.804], [5.148, 2.332, 8.593], [7.341, 6.294, 5.641], [0.371, 0.977, 8.457], [4.358, 3.158, 11.218], [2.222, 0.111, 10.149], [2.702, 7.331, 5.318], [9.688, 4.899, 7.303], [8.979, 2.593, 8.277], [5.714, 4.137, 5.225], [2.21, 6.585, 10.403], [3.234, 4.293, 11.097], [8.007, 4.573, 9.659], [9.943, 1.676, 7.325], [4.35, 6.497, 12.017], [5.21, 1.019, 7.606], [1.713, 8.895, 12.039], [9.929, 1.335, 23.605], [2.879, 4.902, 19.977], [8.661, 4.607, 17.649], [1.18, 3.728, 21.589], [2.932, 5.146, 22.07], [1.18, 2.483, 23.177], [8.186, 7.728, 23.18], [3.014, 6.127, 18.222], [6.432, 5.147, 22.07], [8.096, 3.603, 19.298], [3.029, 10.107, 19.784], [8.185, 8.575, 19.525], [2.089, 3.248, 14.015], [9.924, 0.83, 18.231], [8.295, 10.014, 18.168], [8.191, 8.977, 21.598], [5.979, 9.538, 16.872], [1.182, 6.256, 21.79], [9.933, 10.392, 22.083], [1.183, 8.978, 21.597], [9.98, 6.128, 18.217], [9.919, 7.577, 19.705], [9.936, 9.024, 23.56], [2.931, 9.026, 23.553], [8.181, 2.481, 23.175], [2.93, 3.778, 23.545], [3.584, 1.114, 14.798], [6.504, 0.664, 18.152], [9.93, 3.777, 23.55], [4.681, 1.008, 21.786], [6.241, 10.166, 19.867], [7.45, 7.855, 14.964], [6.442, 7.629, 19.552], [2.976, 7.549, 19.819], [4.71, 8.571, 19.546], [1.145, 3.494, 19.468], [4.683, 6.26, 21.782], [2.973, 2.382, 19.6], [6.429, 3.777, 23.541], [4.584, 1.102, 17.55], [2.929, 10.394, 22.079], [2.778, 0.956, 18.254], [2.936, 6.583, 23.598], [4.263, 4.574, 17.866], [8.183, 1.004, 21.791], [9.939, 4.891, 19.913], [1.15, 2.153, 17.781], [10.068, 10.151, 19.965], [2.931, 1.338, 23.601], [8.264, 7.303, 17.652], [1.179, 1.006, 21.792], [4.679, 3.734, 21.587], [6.431, 10.395, 22.079], [9.812, 2.389, 19.546], [6.433, 6.584, 23.598], [4.512, 7.481, 17.787], [8.187, 3.728, 21.589], [8.184, 6.257, 21.786], [6.371, 7.474, 16.785], [4.747, 3.664, 19.489], [4.68, 2.484, 23.171], [4.684, 7.73, 23.177], [9.932, 6.582, 23.603], [9.933, 5.143, 22.075], [6.348, 2.387, 19.281], [1.183, 7.729, 23.181], [1.219, 4.834, 17.962], [6.434, 9.026, 23.55], [1.153, 10.06, 17.975], [4.682, 8.982, 21.594], [6.429, 1.337, 23.599], [1.225, 8.707, 19.543], [1.278, 4.443, 15.683], [9.732, 3.738, 14.662], [6.464, 4.791, 19.943], [5.08, 10.082, 14.862], [0.356, 8.729, 16.165], [10.379, 6.327, 16.09], [8.112, 1.948, 17.55], [9.567, 4.198, 12.337], [8.259, 9.298, 13.417], [2.066, 6.962, 13.842], [5.954, 6.447, 13.477], [6.222, 5.767, 15.808], [4.593, 7.769, 14.802], [9.918, 0.373, 16.098], [1.209, 7.41, 17.986], [8.428, 5.583, 15.384], [2.035, 0.957, 12.638], [6.269, 8.612, 12.432], [8.588, 1.879, 15.379], [7.984, 5.485, 13.158]]}, "notes_on_the_results": {"known_limit": "Where our DFT code holds a lanthanide's 4f shell in the core, it uses pslibrary's PAW files with an added f projector. That projector was set by agreement with VASP, so a repeat in VASP isn't wholly independent. "}, "run_times": ["melt and quench of 2 cells with the learned potential PET-MAD, 64 runs (164 atoms): 2,172 to 5,386 s each on 4 vCPUs (AMD EPYC, Intel Xeon).", "r²SCAN relaxation in our DFT code, 128 runs (164 atoms): 154 to 1,190 s each on 16 vCPUs (AMD EPYC, Intel Xeon).", "HSE06 single point in our DFT code, 4 runs (164 atoms): 457 to 624 s each on 16 vCPUs (AMD EPYC)."]}